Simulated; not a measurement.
{"formula": "LiAgC2", "space_group": "P-6m2", "property": "spin–orbit splittings at the band edges", "method": {"name": "r²SCAN with spin–orbit coupling", "program": "dft", "known_error": "In our tests on 11 semiconductors with no atom heavier than tellurium, r²SCAN's split-off energies were typically 5% under the measured ones (in Carrier and Wei, arXiv:cond-mat/0403409), while its gaps are usually too narrow, and its spin splittings have had only one test against measurement (Sakano et al., arXiv:1205.3005)."}, "notes": ["The bands, and so the gap, were made self-consistent with spin–orbit coupling, with no atom moved.", "The remaining notes are on the crystal's structure and ground state.", "In an intermetallic compound, boride, carbide or silicide of a transition metal, the gap in r²SCAN can be too wide as well as too narrow."], "structure": {"cell": {"a": 3.773, "c": 5.316}, "sites": [["Li", "1a", 0, 0, 0], ["Ag", "1d", "1/3", "2/3", 0.5], ["C", "2h", "1/3", "2/3", 0.1165]], "relaxed_in": "r²SCAN", "starting_structure": "a calculated one from the Materials Project"}, "values": {"r²SCAN_gap_without_the_coupling_eV": 1.51, "r²SCAN_gap_with_the_coupling_eV": 1.5, "valence_top_at": "K", "conduction_bottom_at": "L", "valence_spin_splitting_meV": 0, "conduction_spin_splitting_meV": 0, "conduction_spin_splitting_coefficient_α_eV_Å": "under 0.05"}, "ground_state": {"method": "r²SCAN", "program": "dft", "energy_above_hull_meV_per_atom": 428, "magnetic_order": "none"}, "notes_on_the_results": {"notes": ["Without the coupling, neither edge is a threefold level that lies clear of the other bands, so no split-off energy is given.", "Spins at the valence edge: the band's two branches lie within 1 meV of each other. The edge is a valley away from the k-points at which time reversal makes them meet, so it has no linear coefficient.", "Spins at the conduction edge: the band's two branches lie within 1 meV of each other. Near L they have no splitting that is linear in k, or one with a coefficient under 0.05 eV Å. The fit gives about 0.011, which is too small to be resolved here."]}, "run_times": {"this_property": ["r²SCAN+SOC single point with band energies (4 atoms, 180 k-points, with a search for the band edges over many further k-points): 11 s on 4 vCPUs (Intel Xeon)."]}}